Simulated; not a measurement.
{"formula": "Ti2Co3Si", "space_group": "P6_3/mmc", "property": "phonon-limited electrical resistivity", "method": {"name": "An attempt at harmonic phonons and their coupling to each spin's electrons by linear response in PBEsol, without spin–orbit coupling", "program": "dft", "known_error": "It leaves out magnons and disorder of the spins, and in our tests it gave 0.24 to 0.79 times the measured resistivities of seven magnets that are ordered at 300 K, and Fe's current a polarisation of 21%, against 77% measured in a film (arXiv:2412.20531)."}, "notes": ["It's in PBEsol since we don't run r²SCAN's linear response on magnets.", "The remaining notes are on the crystal's structure and ground state.", "r²SCAN puts the magnetic metals Cr, Fe and Co too low in energy beside many of their compounds, so one that has been made can seem unstable, most of all where that element is among its competing phases."], "caution": "The crystal's structure or ground state is in some doubt; see the notes after the results.", "values": {"resistivity_300K_microohm_cm": null}, "structure": {"cell": {"a": 4.785, "c": 7.295}, "sites": [["Ti", "4f", "1/3", "2/3", 0.061], ["Co", "6h", 0.8291, 0.6582, 0.25], ["Si", "2a", 0, 0, 0]], "relaxed_in": "r²SCAN", "starting_structure": "a calculated one from the Open Quantum Materials Database"}, "ground_state": {"method": "r²SCAN", "program": "dft", "energy_above_hull_meV_per_atom": 94, "magnetic_order": "ferromagnetic", "kind_of_order_is_decided_in_this_method": false}, "notes_on_the_results": {"notes": ["No value is given. PBEsol loses its moments, so the response would be of another state than the ground state's. Either state may be the real one.", "The remaining notes are on the crystal's structure and ground state.", "The magnetic order is undecided, since the lowest states are too close to rank with confidence. DFT often gives a metal weak moments that the real one lacks, so this one's may not be real."]}, "run_times": {"this_property": ["PBEsol single point, 3 runs (12 atoms): from 8 s (847 k-points) to 25 s (847 k-points, spin-polarised) on 4 vCPUs (AMD EPYC), summing to 44 s.", "PBEsol relaxation (12 atoms, 320 k-points, 5 steps): 7 s on 4 vCPUs (AMD EPYC).", "Together these used 3.4 vCPU-minutes."]}}